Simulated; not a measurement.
{"material": "A free film of monoclinic (P2₁/c) HfO2 with (-111) faces, 6 layers of cations thick, at its crystal's own lattice, bare, doped with 1 × (1 Ca for Hf and 1 O vacancy) in the cell", "series": ["A free film of monoclinic (P2₁/c) HfO2 with (-111) faces, 6 layers of cations thick, at its crystal's own lattice, bare, doped with 1 × (a dopant's neutral group) in the cell. What changes is the dopant.", "A free film of a compound in the phase monoclinic (P2₁/c) with (-111) faces, 6 layers of cations thick, at its crystal's own lattice, bare, doped with 1 × (1 Ca for the host's cation and 1 O vacancy) in the cell. What changes is the compound.", "A free film of HfO2, 6 layers of cations thick, with 4 in each, at its crystal's own lattice, doped with 1 × (1 Ca for Hf and 1 O vacancy) in the cell. What changes is the phase and its face."], "method": "Plane-wave PAW DFT in VASP 6.6.1, with static nuclei and a 600 eV cutoff, on a neutral periodic film of Hf23CaO47 with 14 Å of vacuum and a dipole correction. It was cut from the crystal's r²SCAN+rVV10 structure (indexed on a cell of 5.087, 5.183 and 5.249 Å at 90.0°, 99.3° and 90.0°), with a face of 6.693 × 7.262 Å at 63.7°. Energies are on a 1×2 k-mesh that is shifted off Γ. Levels are on a 2×2 one with Γ, which can miss a band's edge, and so are HSE06's energies, as differences from r²SCAN+rVV10's. One-shot HSE06 is HSE06's energy and levels on r²SCAN+rVV10's orbitals, without self-consistency. There is no vibrational energy, substrate or electrode. The cell has 24 cation sites, 4 in each layer, so the dopants aren't dilute. At each depth the learned potential PET-MAD, with an electrostatic term of ours, searched their sites and surroundings, from the undoped film's r²SCAN+rVV10 structure. The dopants stay in the named layers of cations, or for an anion beside them, and anything that only balances their charge may lie about a layer further. The middle is only 2 layers under a face's, so it isn't the bulk. It is both central layers, which dopants may share, so the sign of the vacuum's step there can depend on which the search took. r²SCAN+rVV10 relaxed the lowest few, with every atom free and steps from PET-MAD, and the other functionals' values are single points on the lowest that keeps the phase, or failing that the lowest. For the solution energy the undoped film takes up 1 cation of rock-salt CaO and gives off 1 cation of monoclinic HfO2. By our own mark, a doped film keeps its phase if the bonds of the half of its cations that lie furthest from the dopants are, as vectors, within 0.16 Å of the undoped film's on average.", "known_errors": ["r²SCAN+rVV10's segregation energies, against 4 estimated from annealed surfaces (Y in ZrO2 and Al2O3, Ca in MgO and Mg in Al2O3): 143% off on average (our mark is 50%), and 3 are too large in size; 4 of 4 have the right sign. This missed our marks. Their trends across dopants, and the solution energies, are unchecked.", "The crystals' ionisation energies in HSE06, one-shot or self-consistent, against 9 from photoemission on oxides and GaN: 7% off on average (our mark is 10%), and 3 are too large in size; the changes between them are 71% off (mark 50%), and 24 of 27 go the right way. This missed our marks.", "A search with twice the effort, from another seed, found a lower form, by over 0.05 eV a cell, in 3 of 35 of the dopants' depths that keep their phase. The largest gain was 1.05 eV a cell, or 70% of their mean solution energy.", "In PBEsol, Quantum ESPRESSO's energies for each area differ from VASP's by 1.1% on average, in 82 of our bare films.", "On average over the 348 of our bare HfO2 films that had both, one-shot HSE06 differs from self-consistent HSE06 by 0.3% in the energy for each area, +0.05 eV (+0.6%) in the ionisation energy and +0.13 eV (+2.5%) in the gap.", "Another code, our DFT code, with its own PAW files, puts the polar, antipolar and tetragonal crystals' r²SCAN+rVV10 energies over the monoclinic's within 2.1 meV per cation of VASP's, and within 3.5%.", "A dopant's own empty level may be further off. One-shot gaps are wider than self-consistent ones by 10% in TiO2, 32% in CeO2, and within 5% of them in our other compounds that had both.", "A doped film often has several nearly tied forms, and which is lowest can change the vacuum's step by 1 eV, or as much as its whole size."], "doubts": ["Some of these results are doubtful; see the notes after them."], "thickness_at_the_crystal's_density_nm": 1.88, "segregation_energy_eV_per_Ca": {"about": "The film's energy with the dopants there, over that with them in its middle.", "in the top layer": {"r²SCAN+rVV10": -2.372, "r²SCAN": -2.255, "PBEsol": -2.153, "LDA": -2.286, "one-shot HSE06": -2.195, "methods_agree_on_the_sign": "yes"}, "in the second layer": {"r²SCAN+rVV10": -1.049, "r²SCAN": -0.951, "PBEsol": -0.913, "LDA": -1.086, "one-shot HSE06": -0.915, "methods_agree_on_the_sign": "yes"}}, "about_the_edges": "Against the vacuum beside each face. The film's own edges are its last filled and first empty levels, wherever in the film they lie.", "the_undoped_film's_own_edges_eV": {"r²SCAN+rVV10": {"top": {"ionisation_energy": 6.85, "electron_affinity": 2.66}, "bottom": {"ionisation_energy": 6.85, "electron_affinity": 2.66}, "gap": 4.19}, "one-shot HSE06": {"top": {"ionisation_energy": 7.6, "electron_affinity": 2.2}, "bottom": {"ionisation_energy": 7.6, "electron_affinity": 2.19}, "gap": 5.4}}, "about_the_sites": "Coordinations are Hoppe's effective ones, with their weighted bond lengths, and charges are Bader's. A vacancy's place is the undoped film's O site that is left over when the others are paired with the doped film's anions. Those often move so that two or more sites share the vacancy, and another of them, a few Å away, could then as well have been given.", "with_the_dopants": {"in the top layer": {"search": "PET-MAD relaxed 575 starts, of which 0 left the phase, and r²SCAN+rVV10 relaxed 2. Of PET-MAD's starts, 3 came from the forms that like dopants or hosts take. The others ended +0.28 eV from this one.", "r²SCAN+rVV10_change_in_the_bonds_far_from_them_A": 0.01, "that_change_in_each_layer_from_the_top_A": [0.42, 0.08, 0.02, 0.01, 0.01, 0.01], "solution_energy_eV_per_Ca": {"r²SCAN+rVV10": -0.642, "r²SCAN": -0.648, "PBEsol": -0.628, "LDA": -0.642, "one-shot HSE06": -0.7, "methods_agree_on_the_sign": "yes"}, "change_from_the_undoped_film_in_the_top's_vacuum_over_the_bottom's_eV": {"r²SCAN+rVV10": -0.91, "r²SCAN": -0.91, "PBEsol": -0.88, "LDA": -0.88}, "the_film's_own_edges_eV": {"r²SCAN+rVV10": {"top": {"ionisation_energy": 5.93, "electron_affinity": 1.75}, "bottom": {"ionisation_energy": 6.84, "electron_affinity": 2.66}, "gap": 4.19}, "one-shot HSE06": {"top": {"ionisation_energy": 6.69, "electron_affinity": 1.28}, "bottom": {"ionisation_energy": 7.59, "electron_affinity": 2.19}, "gap": 5.4}}, "r²SCAN+rVV10_sites": [{"what": "Ca", "depth_under_the_top_layer_A": -0.47, "coordination": 4.9, "bond_A": 2.305, "bader_charge_e": 1.61}, {"what": "O vacancy", "depth_under_the_top_layer_A": -1.23, "distances_to_those_before_A": [2.06]}]}, "in the second layer": {"search": "PET-MAD relaxed 731 starts, of which 0 left the phase, and r²SCAN+rVV10 relaxed 5. Of PET-MAD's starts, 10 came from the forms that like dopants or hosts take. The others ended +0.59, +0.66, +0.67 and +0.83 eV from this one.", "r²SCAN+rVV10_change_in_the_bonds_far_from_them_A": 0.04, "that_change_in_each_layer_from_the_top_A": [0.82, 0.38, 0.14, 0.06, 0.03, 0.02], "solution_energy_eV_per_Ca": {"r²SCAN+rVV10": 0.681, "r²SCAN": 0.656, "PBEsol": 0.612, "LDA": 0.557, "one-shot HSE06": 0.58, "methods_agree_on_the_sign": "yes"}, "change_from_the_undoped_film_in_the_top's_vacuum_over_the_bottom's_eV": {"r²SCAN+rVV10": -0.74, "r²SCAN": -0.74, "PBEsol": -0.69, "LDA": -0.69}, "the_film's_own_edges_eV": {"r²SCAN+rVV10": {"top": {"ionisation_energy": 6.1, "electron_affinity": 2.07}, "bottom": {"ionisation_energy": 6.84, "electron_affinity": 2.81}, "gap": 4.03}, "one-shot HSE06": {"top": {"ionisation_energy": 6.85, "electron_affinity": 1.69}, "bottom": {"ionisation_energy": 7.59, "electron_affinity": 2.43}, "gap": 5.16}}, "r²SCAN+rVV10_sites": [{"what": "Ca", "depth_under_the_top_layer_A": 2.83, "coordination": 6.7, "bond_A": 2.315, "bader_charge_e": 1.58}, {"what": "O vacancy", "depth_under_the_top_layer_A": -0.47, "distances_to_those_before_A": [4.82]}]}, "in the middle": {"search": "PET-MAD relaxed 577 starts, of which 4 left the phase, and r²SCAN+rVV10 relaxed 3. Of PET-MAD's starts, 5 came from the forms that like dopants or hosts take. The others ended +0.09 and +0.16 eV from this one.", "r²SCAN+rVV10_change_in_the_bonds_far_from_them_A": 0.04, "that_change_in_each_layer_from_the_top_A": [0.11, 0.16, 0.45, 0.08, 0.01, 0.01], "solution_energy_eV_per_Ca": {"r²SCAN+rVV10": 1.73, "r²SCAN": 1.607, "PBEsol": 1.525, "LDA": 1.643, "one-shot HSE06": 1.495, "methods_agree_on_the_sign": "yes"}, "change_from_the_undoped_film_in_the_top's_vacuum_over_the_bottom's_eV": {"r²SCAN+rVV10": -0.15, "r²SCAN": -0.15, "PBEsol": -0.13, "LDA": -0.13}, "the_film's_own_edges_eV": {"r²SCAN+rVV10": {"top": {"ionisation_energy": 6.69, "electron_affinity": 3.22}, "bottom": {"ionisation_energy": 6.85, "electron_affinity": 3.38}, "gap": 3.47}, "one-shot HSE06": {"top": {"ionisation_energy": 7.45, "electron_affinity": 2.77}, "bottom": {"ionisation_energy": 7.6, "electron_affinity": 2.93}, "gap": 4.68}}, "r²SCAN+rVV10_sites": [{"what": "Ca", "depth_under_the_top_layer_A": 6.46, "coordination": 5.9, "bond_A": 2.279, "bader_charge_e": 1.58}, {"what": "O vacancy", "depth_under_the_top_layer_A": 6.09, "distances_to_those_before_A": [1.95]}]}}, "r²SCAN+rVV10_structure_with_the_dopants_in_the_top_layer": {"cell_A": [[6.693, 0.0, 0.0], [3.221, 6.509, 0.0], [0.0, 0.0, 31.8]], "fractional_positions": {"O": "0.8152 0.9856 0.7798; 0.3952 0.4554 0.7789; 0.0807 0.1670 0.7703; 0.8055 0.5394 0.7634; 0.4923 0.1556 0.7290; 0.0486 0.6765 0.7233; 0.4444 0.7953 0.7165; 0.7905 0.2371 0.6959; 0.1505 0.3411 0.6822; 0.7196 0.8716 0.6726; 0.3942 0.5133 0.6595; 0.1195 0.8926 0.6504; 0.8001 0.5378 0.6341; 0.3570 0.0634 0.6277; 0.7224 0.1808 0.6161; 0.0983 0.5910 0.5938; 0.4561 0.7130 0.5828; 0.0159 0.2373 0.5766; 0.6981 0.8848 0.5625; 0.4216 0.2603 0.5494; 0.1032 0.9077 0.5350; 0.6633 0.4312 0.5283; 0.0187 0.5550 0.5167; 0.4032 0.9581 0.4959; 0.7600 0.0810 0.4841; 0.3194 0.6059 0.4774; 0.0011 0.2529 0.4635; 0.7244 0.6280 0.4499; 0.4070 0.2756 0.4364; 0.9660 0.7999 0.4296; 0.3235 0.9237 0.4179; 0.7034 0.3290 0.3967; 0.0660 0.4477 0.3854; 0.6218 0.9762 0.3786; 0.3071 0.6199 0.3651; 0.0285 0.9988 0.3516; 0.7146 0.6451 0.3375; 0.2692 0.1709 0.3302; 0.6283 0.2819 0.3183; 0.0160 0.6956 0.2986; 0.3696 0.8239 0.2878; 0.9235 0.3499 0.2813; 0.5994 0.9937 0.2567; 0.3321 0.3569 0.2492; 0.0324 0.0224 0.2377; 0.5661 0.5358 0.2340; 0.9455 0.6659 0.2202", "Ca": "0.2040 0.8197 0.7683", "Hf": "0.7274 0.2779 0.7582; 0.1735 0.3738 0.7485; 0.7171 0.8276 0.7386; 0.5135 0.2043 0.6649; 0.0428 0.6499 0.6561; 0.4725 0.7553 0.6539; 0.9958 0.2022 0.6439; 0.8164 0.5737 0.5667; 0.3437 0.0197 0.5586; 0.7764 0.1236 0.5529; 0.3016 0.5719 0.5445; 0.1223 0.9416 0.4675; 0.6468 0.3887 0.4596; 0.0788 0.4927 0.4543; 0.6038 0.9394 0.4459; 0.4249 0.3100 0.3695; 0.9501 0.7590 0.3609; 0.3873 0.8560 0.3546; 0.9053 0.3126 0.3473; 0.2473 0.1283 0.2658; 0.7374 0.6781 0.2651; 0.6864 0.2374 0.2567; 0.2003 0.6808 0.2482"}}, "notes_on_the_results": {"doubts": ["With the dopants in the second layer, the O vacancy has ended at or partly at the top face, so the values there include its own segregation."]}, "run_times": ["a crystal's r²SCAN+rVV10 relaxation in VASP, with steps from PET-MAD (12 atoms): 473 s on 16 vCPUs (AMD EPYC).", "a search of the faces with the learned potential PET-MAD, 2 runs (72 atoms): 205 to 261 s each on 16 vCPUs (AMD EPYC).", "a film's r²SCAN+rVV10 relaxation in VASP, with steps from PET-MAD, 11 runs (71 to 72 atoms): 913 to 2,050 s each on 16 vCPUs (AMD EPYC, Intel Xeon).", "a search of the dopants' sites with the learned potential PET-MAD, 12 runs (71 atoms): 229 to 649 s each on 32 vCPUs (AMD EPYC, Intel Xeon).", "a search of the dopants' sites with the learned potential PET-MAD, 5 runs (71 atoms): 70 to 82 s each on 8 vCPUs (AMD EPYC, Intel Xeon).", "a film's single points in VASP, in r²SCAN+rVV10, r²SCAN, PBEsol and the LDA, with Bader's charges by critic2, 4 runs (71 to 72 atoms): 1,076 to 1,897 s each on 16 vCPUs (AMD EPYC, Intel Xeon).", "a film's one-shot HSE06 single point in VASP, after one in r²SCAN+rVV10, 4 runs (71 to 72 atoms): 1,106 to 1,329 s each on 32 vCPUs (AMD EPYC, Intel Xeon).", "a crystal's single points in VASP, in r²SCAN+rVV10, r²SCAN, PBEsol and the LDA, with Bader's charges by critic2, 2 runs (2 to 12 atoms): 56 to 213 s each on 8 vCPUs (AMD EPYC).", "a crystal's one-shot HSE06 single point in VASP, after one in r²SCAN+rVV10, 3 runs (2 to 12 atoms): 34 to 283 s each on 8 vCPUs (AMD EPYC).", "a crystal's r²SCAN+rVV10 relaxation in VASP, with steps from PET-MAD (2 atoms): 96 s on 8 vCPUs (AMD EPYC).", "a crystal's single points in VASP, in r²SCAN+rVV10, r²SCAN, PBEsol and the LDA, with Bader's charges by critic2 (12 atoms): 176 s on 16 vCPUs (AMD EPYC)."]}